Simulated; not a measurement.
{"material": "CuZn(110) on MgO(110) (rock salt structure)", "family": "metal films on oxides and halides", "design": {"metal": "CuZn(110)", "substrate": "MgO(110)"}, "interface": "CuZn(110) on MgO(110) (rock salt structure)", "metal_structure": "caesium chloride", "model": "A clean film on a clean face, at 0 K. It is strained to a common cell with at least six of its atoms to a layer, and never to a smaller one or a multiple of that, even where the two lattices match, so it usually meets the face at many different sites. The work of adhesion is the work to part them, or twice the metal's surface energy if that is less. The contact angle follows from it by the Young–Dupré equation.", "method": "r²SCAN+rVV10 with PAW at 450 eV, in the DFT code. The learned potential PET-MAD searched for the face's reconstruction and the film's placing, and DFT relaxed the lowest that it found, with the ceramic's lower half held and the film's outer layers rigid. There is no dipole correction. Each material's crystal and surface energy, and an insulator's band edges, were calculated once beforehand, and aren't among this design's timed runs.", "check_against_measurements": {"summary": "The work of adhesion was compared with published wetting, mostly read at second hand (Harding 1970, Ogino 1973, Li 1992, Gladkikh 2015, and others). Nearly all is of liquid drops, whose works were divided by 0.78, the median ratio of the liquids' measured tensions to the calculated surface energies. On 46 pairs, changes were 0.73 J/m² off, against 0.84 for predicting none, but changes of substrate alone were no better than predicting none, and Fe, Co and Ni on silica came out about 1 J/m² too low. So the least change is supported only for a change of metal. A single contact angle, fitted to all pairs, does better, at 0.60. Pairs that reacted in the laboratory were left out, though some are allowed here, such as Ti on MgO. The angle was not scored, and the height and the barrier are unchecked. Three pairs that were found later, on Y₂O₃ and BaTiO₃, were missed by 0.4 to 0.6 J/m², and leave those figures nearly as they are. Only 16 of the listed crystals were compared, so the rest are unchecked, as are films of Sb, Bi and compounds.", "properties": {"work of adhesion": {"bar": "missed, with an error in a change of 0.73 J/m² where at most 0.45 was allowed, and 73% of signs right where 80% were needed", "least_change_taken_as_resolved": "0.8 J/m²"}}, "failed": {"a work of adhesion's change between two substrates": "an error in a change of 0.68 J/m², against a bar of 0.45 and 0.60 for predicting no change"}}, "warnings": ["The film is perfectly ordered, and none of its elements is let gather at a face. Its contact angle is only formal."], "caution": "Some of these results are doubtful; see the notes after them.", "work_of_adhesion_J_per_m2": 1.8, "work_to_part_J_per_m2": 1.8, "work_to_part_before_sides_relax_J_per_m2": 2.22, "work_to_part_by_PET_MAD_J_per_m2": 1.56, "given_back_as_sides_relax_J_per_m2": {"film": 0.35, "ceramic": 0.07}, "contact_angle_degrees": 83, "metal_surface_energy_J_per_m2": 1.61, "ceramic_surface_energy_mean_of_both_faces_J_per_m2": 2.67, "first_layer_above_highest_ceramic_atom_angstrom": 2.23, "first_layer_to_nearest_ceramic_atom": {"Cu–O": {"least_angstrom": 2.15, "mean_angstrom": 3.08, "film_atoms": 3, "film_atoms_near_the_least": 1, "near_means_within_angstrom": 0.35}, "Cu–Mg": {"least_angstrom": 2.84, "mean_angstrom": 2.88, "film_atoms": 3, "film_atoms_near_the_least": 3, "near_means_within_angstrom": 0.35}, "Zn–O": {"least_angstrom": 1.96, "mean_angstrom": 2.49, "film_atoms": 3, "film_atoms_near_the_least": 2, "near_means_within_angstrom": 0.35}, "Zn–Mg": {"least_angstrom": 2.84, "mean_angstrom": 2.86, "film_atoms": 3, "film_atoms_near_the_least": 3, "near_means_within_angstrom": 0.35}}, "in_the_top_angstrom_of_a_cell_of_the_bare_face": "1 O and 1 Mg", "area_angstrom2": 37.3, "film_principal_strains": [0.0207, 0.0207], "angle_as_laid_between_film_shortest_in_plane_bond_and_face_shortest_repeat_degrees": 15.8, "k_mesh": [5, 4, 1], "electron_barrier_with_HSE06_edges_eV": 3.17, "ceramic_HSE06_gap_on_its_mesh_eV": 6.61, "barrier_range_over_the_middle_atoms_eV": 0.25, "barrier_definition": "The bulk's HSE06 conduction edge, lined up on the electrostatic potential at the slab's middle atoms, less the slab's r²SCAN+rVV10 Fermi level. The range is the span of those atoms' line-ups. That span is between single sites of a thin, relaxed slab, and isn't the mean's error. In 173 test designs the innermost atoms alone moved the mean by at most about 0.25 eV.", "bulk_HSE06_and_r2SCAN_edges_seconds_on_16_CPUs": 3, "crystals": ["CuZn is indexed in Pm-3m, with a = 2.906 Å, as DFT relaxed it. It started from the Crystallography Open Database's entry 9008814, which PET-MAD relaxed first."], "structure_relaxed_by_PET_MAD": {"cell_angstrom": [[2.966, 4.195, 0.0], [-5.933, 4.195, 0.0], [0.0, 0.0, 26.775]], "elements": ["O", "O", "O", "Mg", "Mg", "Mg", "O", "O", "O", "Mg", "Mg", "Mg", "O", "O", "O", "Mg", "Mg", "Mg", "O", "O", "O", "Mg", "Mg", "Mg", "O", "O", "O", "Mg", "Mg", "Mg", "O", "O", "O", "Mg", "Mg", "Mg", "Zn", "Zn", "Zn", "Cu", "Cu", "Cu", "Zn", "Zn", "Zn", "Cu", "Cu", "Cu", "Zn", "Zn", "Zn", "Cu", "Cu", "Cu", "Zn", "Zn", "Zn", "Cu", "Cu", "Cu"], "positions_angstrom": [[-2.969, 6.295, 5.5], [-0.003, 2.1, 5.5], [-2.969, 2.1, 5.5], [-2.969, 4.195, 5.569], [2.964, 4.195, 5.569], [-0.002, 4.195, 5.569], [-1.485, 4.196, 6.916], [-4.452, 4.196, 6.916], [1.481, 4.196, 6.916], [-1.484, 6.293, 6.87], [1.482, 2.097, 6.87], [-1.484, 2.097, 6.87], [-2.966, 6.293, 8.44], [-0.0, 2.098, 8.44], [-2.966, 2.098, 8.44], [-2.966, 4.195, 8.44], [0.0, 0.0, 8.44], [-0.0, 4.195, 8.44], [-1.484, 4.194, 9.898], [-4.448, 4.197, 9.899], [1.483, 4.196, 9.901], [-1.483, 6.292, 9.889], [1.485, 2.098, 9.894], [-1.483, 2.098, 9.894], [-2.965, 6.298, 11.413], [0.001, 2.1, 11.424], [-0.002, 6.288, 11.414], [-2.968, 4.194, 11.418], [2.964, 4.207, 11.434], [0.006, 4.186, 11.433], [-1.486, 4.183, 12.779], [-4.446, 4.206, 12.781], [1.487, 4.2, 12.824], [-1.484, 6.292, 12.808], [1.498, 2.146, 12.836], [-1.495, 2.052, 12.838], [1.486, 8.388, 14.74], [-1.521, 8.363, 14.75], [3.03, 6.339, 15.354], [1.527, 4.241, 14.992], [-0.121, 6.317, 15.311], [0.077, 10.432, 15.302], [1.316, 5.856, 17.225], [0.03, 8.427, 17.047], [-1.235, 11.099, 17.239], [2.578, 8.244, 16.946], [-1.499, 6.354, 17.319], [-2.499, 8.711, 17.001], [2.048, 9.173, 19.22], [-1.908, 7.775, 19.22], [3.037, 6.376, 19.22], [1.553, 4.279, 19.22], [0.564, 7.076, 19.22], [-0.424, 9.872, 19.22], [1.059, 5.677, 21.274], [0.07, 8.474, 21.274], [-0.919, 11.271, 21.274], [2.542, 7.775, 21.275], [-1.413, 6.376, 21.275], [-2.402, 9.173, 21.275]]}, "structure_relaxed_by_DFT": {"cell_angstrom": [[2.966, 4.195, 0.0], [-5.933, 4.195, 0.0], [0.0, 0.0, 26.775]], "elements": ["O", "O", "O", "Mg", "Mg", "Mg", "O", "O", "O", "Mg", "Mg", "Mg", "O", "O", "O", "Mg", "Mg", "Mg", "O", "O", "O", "Mg", "Mg", "Mg", "O", "O", "O", "Mg", "Mg", "Mg", "O", "O", "O", "Mg", "Mg", "Mg", "Zn", "Zn", "Zn", "Cu", "Cu", "Cu", "Zn", "Zn", "Zn", "Cu", "Cu", "Cu", "Zn", "Zn", "Zn", "Cu", "Cu", "Cu", "Zn", "Zn", "Zn", "Cu", "Cu", "Cu"], "positions_angstrom": [[-2.969, 6.295, 5.5], [-0.003, 2.1, 5.5], [-2.969, 2.1, 5.5], [-2.969, 4.195, 5.569], [2.964, 4.195, 5.569], [-0.002, 4.195, 5.569], [-1.485, 4.196, 6.916], [-4.452, 4.196, 6.916], [1.481, 4.196, 6.916], [-1.484, 6.293, 6.87], [1.482, 2.097, 6.87], [-1.484, 2.097, 6.87], [-2.966, 6.293, 8.44], [0.0, 2.098, 8.44], [-2.966, 2.098, 8.44], [-2.966, 4.195, 8.44], [0.0, 0.0, 8.44], [0.0, 4.195, 8.44], [-1.483, 4.194, 9.899], [-4.448, 4.197, 9.899], [1.484, 4.196, 9.905], [-1.482, 6.293, 9.88], [1.485, 2.098, 9.886], [-1.483, 2.098, 9.886], [-2.961, 6.301, 11.406], [0.003, 2.1, 11.418], [-0.001, 6.286, 11.407], [-2.965, 4.196, 11.403], [2.965, 4.208, 11.422], [0.008, 4.186, 11.423], [-1.486, 4.173, 12.772], [-4.442, 4.217, 12.771], [1.489, 4.2, 12.827], [-1.481, 6.294, 12.788], [1.503, 2.148, 12.816], [-1.494, 2.051, 12.817], [1.475, 8.394, 14.73], [-1.513, 8.368, 14.733], [3.029, 6.341, 15.326], [1.529, 4.242, 14.976], [-0.131, 6.312, 15.283], [0.091, 10.45, 15.276], [1.303, 5.844, 17.189], [0.026, 8.425, 17.008], [-1.23, 11.099, 17.203], [2.578, 8.221, 16.947], [-1.492, 6.352, 17.299], [-2.509, 8.716, 16.986], [2.04, 9.17, 19.176], [-1.915, 7.771, 19.176], [3.029, 6.373, 19.176], [1.546, 4.275, 19.176], [0.557, 7.072, 19.176], [-0.432, 9.869, 19.176], [1.051, 5.674, 21.231], [0.062, 8.47, 21.231], [-0.926, 11.267, 21.231], [2.534, 7.771, 21.231], [-1.421, 6.373, 21.231], [-2.41, 9.169, 21.231]]}, "notes_on_the_results": {"warnings": ["The first layer's atoms have moved sideways against one another by 0.7 Å in rms, so that layer has turned or rearranged under the rest of the film, and the results are for that structure. In PET-MAD this placing takes 1.56 J/m² to part, against a median of 1.56 for all 16.", "Relaxed from where they part, the two sides would give 1.86 J/m². The work to part is less, since a side lies lower when it's relaxed as it was first made."]}, "run_times": ["search of a film's placings with PET-MAD (60 atoms): 68 s on 16 vCPUs (AMD EPYC).", "r²SCAN+rVV10 relaxation of a slab, 5 runs (24 to 60 atoms): 34 to 476 s each on 16 vCPUs (AMD EPYC, Intel Xeon).", "r²SCAN+rVV10 levels of a slab (60 atoms): 45 s on 16 vCPUs (AMD EPYC)."]}